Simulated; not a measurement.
{"formula": "BaPd4BiAs2", "space_group": "P4/mmm", "property": "plasma frequency and Fermi velocity", "method": {"name": "r²SCAN", "program": "The DFT code and BoltzTraP2 26.3.1", "known_error": "In our tests on 28 metals, its plasma frequencies missed the measured ones by 13% in the median and were mostly too high, most of all in the magnets Fe and FeSn, at 1.7 and 2.6 times the measured."}, "notes": ["BoltzTraP2 interpolated the bands from 126 irreducible k-points. The sums over the Fermi surface are at 300 K, without spin–orbit coupling. The plasma frequency is Drude's, unscreened. All electrons are taken to have one mean free path λ, which isn't calculated. Correlations that make electrons heavier are left out."], "values": {"plasma_frequency_eV": 4.43, "rms_fermi_velocity_1e5_m_per_s": 5.6, "resistivity_times_mean_free_path_1e-16_ohm_m2": 14.4, "lowest_plasma_frequency_eV": 1.58, "highest_plasma_frequency_eV": 5.31, "resistivity_times_mean_free_path_along_best_axis_1e-16_ohm_m2": 10.1, "resistivity_times_mean_free_path_along_worst_axis_1e-16_ohm_m2": 100}, "structure": {"cell": {"a": 4.284, "c": 9.734}, "sites": [["Ba", "1a", 0, 0, 0], ["Pd", "4i", 0, 0.5, 0.3129], ["Bi", "1b", 0, 0, 0.5], ["As", "2h", 0.5, 0.5, 0.1873]], "relaxed_in": "r²SCAN", "starting_structure": "a calculated one from the Alexandria database"}, "ground_state": {"method": "r²SCAN", "program": "dft", "energy_above_hull_meV_per_atom": 90, "magnetic_order": "none"}, "notes_on_the_results": {"notes": ["The plasma frequency is 5.31 eV in the ab plane and 1.58 along c, with a root mean square of 4.43. On their own k-mesh, these sums have 0.53 states per eV and atom at the Fermi level.", "The resistivity times λ is 10.1 × 10⁻¹⁶ Ω m² in the ab plane and 100 along c, with a harmonic mean of 14.4."]}, "run_times": {"this_property": ["r²SCAN single point with band energies, 2 runs (8 atoms, 256 k-points): 19 s (bands at 126 k-points) and 27 s (bands at 50 k-points) on 4 vCPUs (Intel Xeon).", "r²SCAN single point with band energies (8 atoms, 256 k-points, bands at 320 k-points): 16 s on 16 vCPUs (Intel Xeon).", "BoltzTraP2, band interpolation and Boltzmann transport, 2 runs (8 atoms, 6 bands): 7 s (50 irreducible k-points) and 7 s (126 irreducible k-points) on 4 vCPUs (AMD EPYC).", "Together these used 8.3 vCPU-minutes."]}}